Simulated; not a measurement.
{"formula": "Ti2SbTe2", "space_group": "R-3m", "property": "Mössbauer parameters", "of": {"nucleus": "121Sb"}, "method": {"name": "r²SCAN+rVV10", "program": "dft", "known_error": "In our tests its isomer shifts missed 16 measured ones by 0.5 mm/s on average, and its quadrupole couplings missed 83 measured ones of various elements, three of them Sb's, by 10% in the median."}, "notes": ["The parameters are for atoms at rest. Velocities are for the γ ray of 37.13 keV. The coupling is eQVzz, for the ground level's tabulated quadrupole moment Q of −543 mb (Stone, IAEA, INDC(NDS)-0833, 2021).", "The hyperfine field rests on the calculated magnetic order, leaves out its orbital and dipolar parts, and isn't given as a value. At Sb in Pd₂MnSb it was 15% too large (Phys. Rev. C 13, OSTI 7362589).", "The isomer shift is against InSb, from the density at the nucleus by a straight line that is fitted to the measured shifts of 16 sites. In our tests that line put InSb itself at +0.47 mm/s, and not at zero. How well it ranks similar crystals hasn't been tested.", "Spin–orbit coupling is left out, which can move the gradients at and beside Sb and Te. In our tests it moved some heavy elements' by next to nothing, and Bi's in Bi₂Se₃ by over half.", "The gradients are those of the magnetic state, whose order, uneven filling of the orbitals or slight distortion can give a site a gradient or an asymmetry that the structure's symmetry forbids."], "caution": "The crystal's structure or ground state is in some doubt; see the notes after the results.", "structure": {"cell": {"a": 3.843, "c": 29.618}, "sites": [["Ti", "6c", 0, 0, 0.3901], ["Sb", "3a", 0, 0, 0], ["Te", "6c", 0, 0, 0.2208]], "relaxed_in": "r²SCAN+rVV10", "starting_structure": "a calculated one from the Alexandria database"}, "values": {"sites": {"Sb": {"isomer_shift_mm_per_s": 1.19, "quadrupole_coupling_mm_per_s": 2.37, "Vzz_1e21_V_per_m2": -5.41, "asymmetry": 0, "Vzz_axis": "along c", "contact_hyperfine_field_T": null}}}, "ground_state": {"method": "r²SCAN+rVV10", "program": "dft", "energy_above_hull_meV_per_atom": 75, "magnetic_order": "antiferromagnetic"}, "notes_on_the_results": {"notes": ["At Sb the calculation gives a contact hyperfine field of zero.", "By Löwdin's projections, Sb's valence shell holds 1.62 s and 3.92 p electrons, of which the p orbital along the axis of Vzz holds 1.34 electrons, and the two across it 1.29 each on average. These counts move charge from anions to cations, so they compare only between sites with like neighbours, and to about 0.03 electron. In our tests an imbalance of under 0.2 electron followed the gradient poorly. In a few test crystals an s electron was worth about −19 mm/s of shift, and a p electron +1.", "The remaining notes are on the crystal's structure and ground state.", "Only some starts reach its moments, and DFT often gives such a metal moments that the real one lacks, so this one's may not be real."]}, "run_times": {"this_property": ["r²SCAN+rVV10 single point with electric field gradients, 2 runs (10 atoms, spin-polarised): 29 s (968 k-points) and 78 s (1,936 k-points) on 16 vCPUs (AMD EPYC).", "r²SCAN+rVV10 single point (10 atoms, 392 k-points, spin-polarised): 34 s on 16 vCPUs (Intel Xeon).", "Together these used 38 vCPU-minutes."]}}